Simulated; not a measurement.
{"formula": "Cs2PtC2", "space_group": "P-3m1", "property": "point defect", "of": {"defect": "Pt vacancy"}, "method": {"name": "r²SCAN supercell at one k-point, searched from several starting structures in PBEsol, corrected for its size, and set against HSE06's band edges", "program": "VASP 6.6.1, with our DFT code for the band edges and the permittivity, and pydefect 0.10.1 for the correction"}, "notes": ["Charges from +2 to −4 were calculated, in a supercell of 50 atoms whose images lie 11.4 Å apart. There, at one mean-value k-point, away from Γ, VASP relaxed 27 defect structures with PBEsol, and then, with r²SCAN, the best at each charge that the defect held. A relaxation stops, often at its first step in the second functional, once it is predicted to gain under 4 meV more in the first or 8 meV in the second, and that gain is counted. One that runs out of steps may have up to 50 meV left. The size correction (after Kumagai and Oba) uses a static permittivity of 7 to 27 by axis.", "The band edges are HSE06's, by our DFT code, 1.9 eV apart. Aligned by the mean electrostatic potential, HSE06's valence-band top lies 0.42 eV below r²SCAN's, and its conduction-band bottom 0.17 eV above r²SCAN's, whose gap is 1.34 eV with the supercell's settings. These values leave out spin–orbit coupling, which narrows the ground state's gap by 0.41 eV. Unless it is said below, a deep level stays put while those edges move, so its depth changes by that edge's shift.", "The remaining notes are on the crystal's structure and ground state.", "In an intermetallic compound, boride, carbide or silicide of a transition metal, the gap in r²SCAN can be too wide as well as too narrow.", "With spin–orbit coupling a gap in r²SCAN is usually too narrow, so it needn't be nearer the real one than the gap without."], "caution": "Some of these results are doubtful; see the notes after them.", "values": {"stable_charges": null, "transition_levels": null, "formation_energy_with_fermi_level_at_valence_band_top_eV": null, "formation_energy_with_fermi_level_in_mid_gap_eV": null}, "structure": {"cell": {"a": 5.69, "c": 5.216}, "sites": [["Cs", "2d", "1/3", "2/3", 0.2757], ["Pt", "1a", 0, 0, 0], ["C", "2c", 0, 0, 0.3786]], "relaxed_in": "r²SCAN", "starting_structure": "a measured one from the Crystallography Open Database"}, "ground_state": {"method": "r²SCAN", "program": "our DFT code", "energy_above_hull_meV_per_atom": 0, "magnetic_order": "none"}, "notes_on_the_results": {"notes": ["The defect's levels aren't settled, since at a charge of −2 the whole cell rearranged. Started from the same rearrangement, the perfect supercell gains nothing that matters in PBEsol, so the rearrangement is the defect's own, and reaches too far for this cell.", "The study goes on without counting those runs of the defect, so none of the numbers below is settled. The states that are counted give no level in the gap.", "At a charge of 0, its 2 nearest C (at first 1.97 Å away) move about 0.05 Å outwards.", "Formation energy, not settled: 1.57 eV with the Fermi level in mid-gap (1.57 eV at the valence-band top and 1.57 eV at the conduction-band bottom), under the conditions of growth that favour the defect most, with a chemical potential, counted from the element at 0 K, of −0.71 eV for Pt, in equilibrium with elemental Cs and solid CsC₈ (structure by analogy). Under the conditions that favour it least, it costs 0.42 eV more.", "At a charge of −2 at least one starting structure didn't settle, or rearranged the whole cell, and is left out."], "on_the_method": {"known_error": "This sort of defect wasn't checked systematically, but donors' levels deeper than 0.1 eV were 0.4 eV from measured ones on average, and anion vacancies' 0.6 eV; formation energies were 0.5 eV off for Schottky and Frenkel pairs, nearly all in halides, and a like calculation of neutral oxygen vacancies was 0.8 eV off."}}, "run_times": {"this_property": ["Our DFT code, r²SCAN single point, 2 runs (5 atoms): 7 s (80 k-points) and 7 s (336 k-points) on 4 vCPUs (AMD EPYC).", "Our DFT code, HSE06 single point with band energies (5 atoms, 5×5×5 k-mesh, bands at 8 k-points): 74 s on 16 vCPUs (Intel Xeon).", "Our DFT code, r²SCAN single point with band energies (5 atoms, 150 k-points, bands at 4 k-points): 7 s on 4 vCPUs (Intel Xeon).", "Our DFT code, r²SCAN DFPT Γ-point phonons, permittivity and Born charges with their ground state (5 atoms, 180 k-points, 9×9×9 k-mesh for the density and further k-points of its own for the field's response): 30 s on 16 vCPUs (AMD EPYC).", "Our DFT code, r²SCAN DFPT Γ-point phonons with their ground state (5 atoms, 750 k-points): 24 s on 16 vCPUs (AMD EPYC).", "pydefect, finite-size charge corrections, 30 runs: 2 to 4 s each on 4 vCPUs, summing to 69 s.", "Its runs, timed or not, include those on the perfect crystal, and any on an element, but not those behind its hull of competing phases."]}}